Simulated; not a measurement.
{"formula": "NaBaNiH3", "space_group": "P6_3/mmc", "property": "spin–orbit splittings at the band edges", "method": {"name": "r²SCAN with spin–orbit coupling", "program": "dft", "known_error": "In our tests on 11 semiconductors with no atom heavier than tellurium, r²SCAN's split-off energies were typically 5% under the measured ones (in Carrier and Wei, arXiv:cond-mat/0403409), while its gaps are usually too narrow, and its spin splittings have had only one test against measurement (Sakano et al., arXiv:1205.3005)."}, "notes": ["The bands, and so the gap, were made self-consistent with spin–orbit coupling, with no atom moved.", "The crystal has an inversion, which with time reversal keeps every level twofold, so no band's spins are split.", "Coordinates of k are in the reciprocal axes of the conventional cell.", "The remaining notes are on the crystal's structure and ground state.", "The gap in r²SCAN is typically 20 to 30% too narrow, by our tests."], "values": {"r²SCAN_gap_without_the_coupling_eV": 1.28, "r²SCAN_gap_with_the_coupling_eV": 1.27, "valence_top_at": "M", "conduction_bottom_at": "near k = (0, 0, 0.4)", "valence_spin_splitting_meV": 0, "valence_spin_splitting_coefficient_α_eV_Å": 0, "conduction_spin_splitting_meV": 0, "conduction_spin_splitting_coefficient_α_eV_Å": 0}, "structure": {"cell": {"a": 5.894, "c": 5.75}, "sites": [["Na", "2a", 0, 0, 0], ["Ba", "2c", "1/3", "2/3", 0.25], ["Ni", "2d", "1/3", "2/3", 0.75], ["H", "6h", 0.8212, 0.6424, 0.25]], "relaxed_in": "r²SCAN", "starting_structure": "a calculated one, made by putting other elements into a structure from the Materials Project or the Crystallography Open Database and relaxing it with the learned potential PET-OMat"}, "ground_state": {"method": "r²SCAN", "program": "dft", "energy_above_hull_meV_per_atom": 43, "magnetic_order": "none"}, "notes_on_the_results": {"notes": ["Without the coupling, neither edge is a threefold level that lies clear of the other bands, so no split-off energy is given."]}, "run_times": {"this_property": ["r²SCAN+SOC single point with band energies (12 atoms, 4×4×4 k-mesh, with a search for the band edges over many further k-points): 4 s on 16 vCPUs (AMD EPYC)."]}}